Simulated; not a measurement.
{"formula": "CrCoGe", "space_group": "P6_3/mmc", "property": "optical response and colour of a metal", "method": {"name": "r²SCAN", "program": "dft", "known_error": "In our tests on 21 metals, its reflectance near 633 nm missed the measured one by 4 percentage points in the median, but by 19 to 28 in copper, TiN and AuAl₂, and in an earlier test by 38 in VN."}, "notes": ["The spectrum is that of independent particles, without local fields or spin–orbit coupling. The free electrons' damping isn't calculated, but taken as 0.1 eV. The transitions between bands are smeared by 0.1 eV, and their lifetimes, which would smooth peaks and dips, are left out.", "A reflectance is a flat surface's at normal incidence, and the colour is that of its mirror reflection in daylight. They and ε are means over polarisations. The film is free-standing and has that mean ε, and the sunlight is AM1.5G. The sphere is far smaller than the wavelength, and a value for a range is a mean over photon energy. The dip is the lowest clear local minimum from 390 to 750 nm, and its place is only rough.", "These are the figures of the magnetic order that is given, and can change much with that order. The plasma energy and colour can be far off if the moments are false.", "The lowest plasmon is taken as the first energy at which ε₁ rises through zero with an ε₂ under 2, or under 5 if that zero is sharp. The strongest peak of energy loss can lie far higher. Over 8 eV ε₁ often grazes zero, so the plasmon can be many eV wide, and another zero could have counted. Its energy hasn't been tested against measurement.", "The remaining notes are on the crystal's structure and ground state.", "A real form can lie above another if it is made at high pressure or temperature. DFT can also misrank two forms, as r²SCAN puts rutile above anatase, and hcp Co above bcc.", "r²SCAN puts the magnetic metals Cr, Fe and Co too low in energy beside many of their compounds, so one that has been made can seem unstable, most of all where that element is among its competing phases.", "r²SCAN can give a metal moments that are too large, or that the real one lacks, and can choose the wrong order.", "r²SCAN's large moments on Cr made several metals' volumes over 5% too large in our tests."], "structure": {"cell": {"a": 4.096, "c": 5.154}, "sites": [["Cr", "2a", 0, 0, 0], ["Co", "2c", "1/3", "2/3", 0.25], ["Ge", "2d", "1/3", "2/3", 0.75]], "relaxed_in": "r²SCAN", "starting_structure": "a measured one from the Crystallography Open Database"}, "values": {"unscreened_plasma_energy_of_free_electrons_eV": 4.42, "least_unscreened_plasma_energy_over_polarisations_eV": 4.15, "polarisation_of_plasmon_and_onset": "none, as they are those of the mean ε", "lowest_plasmon_eV": 20.52, "interband_onset_eV": null, "reflectance_percent": {"450 nm": 44, "550 nm": 46, "633 nm": 47, "650 nm": 48}, "permittivity_at_633_nm": {"ε1": 2.2, "ε2": 15}, "dip_in_reflectance": {"wavelength_nm": 390, "reflectance_percent": 40}, "interband_ε2": {"0.5 eV": 34, "0.75 eV": 32, "1 eV": 27, "1.25 eV": 32, "1.5 eV": 23, "2 eV": 15, "3 eV": 12, "5 eV": 9.6}, "colour_CIELAB": {"L*": 74, "a*": -1, "b*": 2, "C*": 2}, "sunlight_absorbed_by_an_opaque_piece_percent": 46, "daylight_through_a_10_nm_film_percent": 29, "width_of_hyperbolic_range_eV": 0.0, "absorption_of_a_small_sphere_in_water_um2_per_um3": {"400 to 700 nm": 15, "700 to 1350 nm": 6.1}, "mean_interband_ε2_from_800_to_2500_nm": 30}, "ground_state": {"method": "r²SCAN", "program": "dft", "energy_above_hull_meV_per_atom": 41, "magnetic_order": "antiferromagnetic"}, "notes_on_the_results": {"notes": ["The free electrons' plasma energy is 4.42 eV (4.6 across c and 4.2 along c). The mean ε₁ first rises through zero at 1.02 eV, but with an ε₂ of 29 that is too damped to count as a plasmon. The lowest zero that is sharp, or has little loss, is the plasmon at 20.52 eV.", "Up to 8 eV, the mean ε₂ of the transitions between bands has a local peak of 11 at 5.8 eV. It is already over 1 at 0.3 eV, the lowest energy that is looked at, so no onset is given. A clear window, in which it stays under 1 just above the plasmon, is looked for only where the plasmon lies under 5 eV.", "At 633 nm, depending on the polarisation, it reflects 45% across c and 50% along c, a contrast of 5 points.", "The absorption of a small sphere of it in water has no strong, clear peak between 0.5 and 5 eV, but rises to 52 μm² per μm³ by 5 eV. The sphere's plasmon needs ε₁ near −3.5 and a small ε₂.", "From 5.09 eV to 5.94 eV, ε₁ is negative for one polarisation and positive for another, and that is the widest of several such stretches. But to count as hyperbolic it has to be larger in size than ε₂ in both, and no such range is 0.05 eV wide. Within that stretch it comes nearest at 5.52 eV, where ε is 3.6 + 9.0i across c and −3.5 + 8.0i along c.", "The remaining notes are on the crystal's structure and ground state.", "The crystal lies 41 meV per atom above another structure of this formula, one built by analogy in space group Pnma."]}, "run_times": {"this_property": ["r²SCAN single point with independent-particle optics (6 atoms, 1,440 k-points, 45 empty bands, spin-polarised): 33 min on 4 vCPUs (AMD EPYC)."]}}